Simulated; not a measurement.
{"material": "amorphous SiO₂/largely crystalline HfO₂ with an oxide layer of 75% Li and 25% Th", "family": "dipole layers between amorphous silica and largely crystalline hafnia", "design": {"dopant": "Th", "codopant": "Li", "share": 75}, "added_cations_1e14_per_cm2": {"Li": 5.44, "Th": 1.81}, "method": "Learned potentials made this structure. NEP89 quenched the two films, and PET-MAD relaxed them, and then, with every mass set to 25 u, melted the middle of the stack at 5000 K, held it at 3200 K for 4.5 ps, cooled it to 1400 K in 9 ps and then to 100 K, and relaxed it. r²SCAN at 500 eV (PAW, Γ point, dipole correction) then relaxed it for up to 12 steps, towards 0.12 eV/Å. Atoms tagged 0 stayed where the potentials put them, and those tagged 2 moved as one body. The undoped stacks' and crystalline oxides' values were calculated beforehand in the DFT code, with the same PAW files. A threshold shift is the vacuum step of a blank, which is the same stack with a layer of HfO₂, less this stack's.", "check_against_measurements": "This method missed its check: for six elements, differences between mean shifts were 0.32 V off, where 0.25 was allowed and predicting no change gives 0.44. That supports a large change's direction, and not its size. The other quantities are unchecked. No measured shift was compared for Li. No measured shift was compared for Th.", "limits": "There is no silicon channel, gate metal or fixed charge, and the layer was put at the interface by hand. The potentials have no explicit long-range electrostatics. PET-MAD's energies favour large dipoles more than r²SCAN's do, so it probably exaggerates differences between layers. The slab's free faces can set its gap. The melt's height is fixed by an assumed volume for each oxide, which the added thickness mostly repeats.", "note": "This is one small glass. Its step scatters from glass to glass by 0.6 to 1.2 V, depending on the layer, so only the mean of many is a prediction. A state's shares are as the DFT code divides it among the atoms, and another division would give other shares.", "zero_of_the_shifts": "The blank only adds HfO₂ to HfO₂, which should shift nothing, yet its vacuum step lies 0.26 ± 0.05 V from that of the stack with no layer, for an unknown cause. So the zero of these shifts is unsure by about that much, and those from the blank were mostly more negative than the measured ones.", "threshold_shift_of_all_cells_V": {"mean": -0.895, "standard_error": 0.072, "cells": 128, "mean_from_the_stack_with_no_layer": -0.631}, "r2SCAN": {"vacuum_step_hafnia_less_silica_eV": 1.372, "slab_gap_eV": 2.978, "highest_filled_state_shares": {"O": 0.93, "Si": 0.0, "Hf": 0.06, "Li": 0.0, "Th": 0.0}, "lowest_empty_state_shares": {"O": 0.7, "Si": 0.28, "Hf": 0.0, "Li": 0.02, "Th": 0.0}, "threshold_shift_V": -3.074, "largest_force_left_eV_per_angstrom": 1.247, "dopants": {"Li": {"effective_coordination_number": 3.13, "oxygen_bond_angstrom": 2.032, "share_of_its_oxygens_on_Si": 0.5, "share_of_its_oxygens_on_Hf": 0.6}, "Th": {"effective_coordination_number": 5.51, "oxygen_bond_angstrom": 2.324, "share_of_its_oxygens_on_Si": 0.55, "share_of_its_oxygens_on_Hf": 0.55}}, "Si_O_Si_bridges": 43, "oxygens_on_one_Si": 10, "O_O_bonds": 0}, "structure_from_the_learned_potentials": {"cell_angstrom": [10.5, 10.5, 28.0], "elements": "O O O O O Si Si Si Si O Si Si O O O O O O O O Si Si O O Si Si O O O O Si O O Si Si O O Si O O Si Si Si Si O Si O O O O O O Si Si O O O Si O O O O O Si O O O O O Si O O Hf O Hf Hf Hf Hf O O O O O O O O O O O Hf O O O O O O O O O O O O O O Hf Hf Hf O O O O O Hf Hf Hf O O O O O Hf Hf Hf Hf Hf Hf O Hf O Hf Hf O O O O O Hf Hf O O Hf O O O Li Li Li O O O O Li Li Li O O Th Th O", "tags": "011010011110010011100101011000111100001111111011100001110000000000111001221111211121211221222121121212211212212121211212122122221122111121222112111111111111111", "positions_angstrom": [[1.5, 6.109, 8.613], [0.119, 1.587, 11.731], [0.242, 0.506, 14.644], [9.453, 1.032, 5.286], [0.048, 7.595, 12.634], [4.208, 8.184, 6.292], [9.647, 2.476, 6.081], [9.651, 8.168, 11.466], [9.401, 7.34, 15.872], [3.765, 9.173, 10.621], [7.324, 4.187, 9.589], [3.072, 6.487, 8.48], [7.533, 4.379, 7.983], [5.249, 3.724, 15.51], [8.498, 3.562, 5.668], [2.8, 2.696, 7.606], [1.92, 1.203, 9.734], [0.796, 3.531, 10.133], [5.526, 7.466, 11.582], [9.347, 2.106, 7.644], [7.524, 4.675, 6.396], [10.055, 4.446, 10.691], [7.769, 8.031, 7.725], [2.742, 2.545, 11.707], [6.704, 9.218, 7.755], [0.115, 6.852, 8.966], [9.634, 8.942, 15.654], [3.265, 4.152, 5.521], [8.193, 6.123, 6.012], [9.105, 8.671, 5.485], [1.392, 2.246, 10.9], [9.419, 9.756, 11.938], [9.416, 0.487, 9.723], [6.314, 1.946, 11.272], [9.963, 10.041, 5.798], [0.976, 9.902, 5.278], [5.645, 8.907, 6.57], [2.952, 1.328, 8.47], [5.54, 0.546, 11.038], [5.407, 2.678, 12.428], [6.875, 6.553, 11.467], [3.93, 7.599, 11.248], [9.254, 0.749, 11.328], [3.811, 2.85, 12.908], [9.79, 5.744, 9.749], [2.338, 2.895, 6.049], [9.506, 4.11, 15.792], [3.631, 6.636, 9.968], [6.765, 5.594, 10.137], [3.351, 7.867, 7.645], [0.69, 3.065, 5.917], [9.98, 10.101, 7.42], [4.397, 5.188, 6.159], [4.877, 10.127, 9.908], [5.928, 9.158, 9.166], [8.171, 7.555, 11.245], [5.934, 4.643, 5.956], [2.359, 10.478, 5.894], [3.961, 5.355, 7.728], [3.424, 9.337, 5.472], [2.252, 0.192, 7.526], [2.692, 1.472, 5.299], [4.458, 0.77, 8.734], [8.807, 7.499, 6.618], [10.143, 7.243, 7.481], [4.354, 6.725, 5.544], [0.015, 8.182, 9.964], [8.665, 3.678, 10.377], [6.342, 2.921, 9.967], [9.003, 0.622, 8.202], [7.481, 0.161, 7.772], [2.939, 7.198, 12.439], [4.079, 5.154, 22.293], [5.229, 3.403, 22.718], [8.318, 1.548, 18.494], [5.755, 3.487, 17.502], [3.103, 3.135, 15.574], [0.227, 10.393, 16.578], [10.479, 3.413, 22.722], [1.468, 10.494, 19.015], [3.776, 7.15, 17.892], [4.221, 2.061, 17.254], [2.787, 3.411, 22.668], [10.42, 4.796, 12.205], [5.549, 5.155, 20.904], [7.827, 1.413, 11.643], [8.267, 2.767, 13.891], [5.548, 8.656, 20.901], [10.475, 10.412, 22.716], [5.596, 0.043, 17.303], [8.034, 10.41, 22.667], [8.076, 8.66, 20.71], [5.55, 1.658, 20.899], [6.875, 1.652, 17.062], [2.784, 10.408, 22.664], [9.692, 1.75, 16.7], [3.636, 1.748, 14.099], [2.828, 1.663, 20.709], [1.797, 3.367, 19.006], [2.826, 8.662, 20.704], [10.449, 5.328, 18.128], [5.226, 10.407, 22.714], [5.224, 6.905, 22.716], [7.094, 6.825, 19.134], [7.97, 8.637, 18.554], [1.414, 10.413, 21.191], [2.724, 1.511, 18.574], [8.077, 5.159, 20.712], [10.475, 6.909, 22.718], [6.566, 8.766, 17.18], [8.032, 6.913, 22.667], [1.228, 3.418, 14.54], [6.668, 3.407, 21.192], [9.997, 2.384, 14.702], [1.418, 3.413, 21.193], [5.122, 10.196, 15.451], [9.031, 7.226, 17.488], [8.079, 1.662, 20.711], [1.959, 9.349, 16.656], [8.036, 3.41, 22.669], [2.699, 5.457, 18.482], [4.077, 8.656, 22.29], [9.327, 8.66, 22.295], [8.499, 5.219, 18.595], [6.664, 6.907, 21.192], [9.33, 5.159, 22.296], [2.783, 6.912, 22.66], [4.082, 1.656, 22.292], [2.239, 4.639, 16.666], [0.326, 3.604, 17.317], [6.665, 10.408, 21.192], [0.298, 8.662, 20.905], [1.745, 1.864, 16.779], [6.944, 3.306, 19.126], [9.385, 3.244, 18.733], [4.518, 4.687, 18.392], [9.331, 1.662, 22.296], [2.646, 8.676, 18.447], [0.3, 1.666, 20.905], [2.828, 5.157, 20.707], [1.412, 6.911, 21.189], [0.253, 6.622, 15.276], [6.91, 10.465, 19.091], [0.298, 5.161, 20.903], [5.537, 6.53, 18.019], [6.603, 8.464, 15.364], [3.255, 10.055, 15.276], [8.06, 6.885, 15.07], [7.175, 4.93, 17.067], [1.573, 7.07, 19.126], [9.306, 10.188, 18.153], [5.444, 1.271, 14.537], [10.244, 9.334, 13.863], [0.843, 9.88, 9.013], [3.438, 4.264, 13.601], [4.013, 10.27, 18.506], [1.368, 5.816, 13.59], [7.419, 4.656, 14.707], [7.029, 5.617, 12.742]]}, "structure_after_r2SCAN": {"cell_angstrom": [10.5, 10.5, 28.0], "elements": "O O O O O Si Si Si Si O Si Si O O O O O O O O Si Si O O Si Si O O O O Si O O Si Si O O Si O O Si Si Si Si O Si O O O O O O Si Si O O O Si O O O O O Si O O O O O Si O O Hf O Hf Hf Hf Hf O O O O O O O O O O O Hf O O O O O O O O O O O O O O Hf Hf Hf O O O O O Hf Hf Hf O O O O O Hf Hf Hf Hf Hf Hf O Hf O Hf Hf O O O O O Hf Hf O O Hf O O O Li Li Li O O O O Li Li Li O O Th Th O", "tags": "011010011110010011100101011000111100001111111011100001110000000000111001221111211121211221222121121212211212212121211212122122221122111121222112111111111111111", "positions_angstrom": [[1.5, 6.109, 8.613], [0.204, 1.688, 11.648], [0.533, 1.479, 14.383], [9.453, 1.032, 5.286], [-0.029, 7.414, 12.371], [4.208, 8.184, 6.292], [9.647, 2.476, 6.081], [9.681, 8.28, 11.343], [9.775, 8.43, 15.743], [3.754, 9.309, 10.58], [7.421, 4.264, 9.605], [3.072, 6.487, 8.48], [7.533, 4.379, 7.983], [5.694, 4.693, 15.405], [8.498, 3.562, 5.668], [2.8, 2.696, 7.606], [1.961, 1.295, 9.748], [0.941, 3.695, 10.22], [5.572, 7.634, 11.406], [9.347, 2.106, 7.644], [7.524, 4.675, 6.396], [10.161, 4.516, 10.874], [7.769, 8.031, 7.725], [2.87, 2.586, 11.77], [6.704, 9.218, 7.755], [0.151, 6.904, 8.992], [9.898, 10.046, 15.562], [3.265, 4.152, 5.521], [8.193, 6.123, 6.012], [9.105, 8.671, 5.485], [1.522, 2.367, 10.935], [9.627, 9.845, 11.938], [9.385, 0.525, 9.727], [6.45, 1.984, 11.283], [9.963, 10.041, 5.798], [0.976, 9.902, 5.278], [5.645, 8.907, 6.57], [2.952, 1.328, 8.47], [5.741, 0.569, 10.957], [5.535, 2.716, 12.394], [6.956, 6.823, 11.243], [3.955, 7.743, 11.203], [9.358, 0.826, 11.326], [3.974, 3.076, 12.896], [9.945, 5.898, 10.016], [2.338, 2.895, 6.049], [10.031, 5.274, 15.228], [3.593, 6.719, 9.972], [6.859, 5.72, 10.024], [3.351, 7.867, 7.645], [0.69, 3.065, 5.917], [9.98, 10.101, 7.42], [4.397, 5.188, 6.159], [4.938, 10.18, 9.901], [5.908, 9.144, 9.139], [8.174, 7.89, 10.95], [5.934, 4.643, 5.956], [2.359, 10.478, 5.894], [3.961, 5.355, 7.728], [3.424, 9.337, 5.472], [2.252, 0.192, 7.526], [2.692, 1.472, 5.299], [4.458, 0.77, 8.734], [8.807, 7.499, 6.618], [10.143, 7.243, 7.481], [4.354, 6.725, 5.544], [0.091, 8.323, 9.855], [8.783, 3.801, 10.376], [6.486, 2.971, 9.983], [9.003, 0.622, 8.202], [7.481, 0.161, 7.772], [3.029, 7.483, 12.461], [4.632, 6.195, 22.165], [5.782, 4.444, 22.59], [8.807, 2.621, 18.375], [6.227, 4.538, 17.436], [3.65, 3.972, 15.483], [0.665, 11.501, 16.377], [11.032, 4.453, 22.594], [1.998, 11.492, 18.947], [4.165, 8.164, 17.639], [4.709, 3.092, 17.183], [3.34, 4.451, 22.541], [10.468, 4.555, 12.457], [6.103, 6.195, 20.776], [7.964, 1.51, 11.755], [8.336, 3.57, 13.998], [6.102, 9.697, 20.774], [11.029, 11.452, 22.589], [6.142, 1.05, 17.194], [8.587, 11.451, 22.54], [8.629, 9.7, 20.582], [6.103, 2.698, 20.771], [7.347, 2.711, 16.984], [3.338, 11.448, 22.537], [10.096, 2.868, 16.378], [3.86, 2.266, 14.286], [3.382, 2.703, 20.582], [2.313, 4.407, 18.818], [3.38, 9.702, 20.577], [11.02, 6.302, 17.773], [5.78, 11.447, 22.586], [5.777, 7.945, 22.589], [7.636, 7.86, 19.002], [8.505, 9.68, 18.446], [1.968, 11.453, 21.064], [3.216, 2.507, 18.487], [8.631, 6.199, 20.584], [11.028, 7.95, 22.59], [7.06, 9.747, 17.126], [8.586, 7.954, 22.54], [1.622, 4.155, 14.714], [7.221, 4.447, 21.064], [10.23, 3.311, 14.333], [1.971, 4.454, 21.066], [5.89, 11.246, 15.299], [9.538, 8.238, 17.367], [8.632, 2.703, 20.583], [2.307, 10.347, 16.516], [8.59, 4.451, 22.541], [3.098, 6.453, 18.291], [4.63, 9.696, 22.162], [9.88, 9.7, 22.168], [9.091, 6.266, 18.453], [7.217, 7.947, 21.065], [9.884, 6.2, 22.168], [3.336, 7.952, 22.533], [4.636, 2.697, 22.165], [2.749, 5.593, 16.399], [0.843, 4.542, 16.958], [7.219, 11.448, 21.064], [0.852, 9.702, 20.778], [2.179, 2.745, 16.747], [7.458, 4.345, 19.013], [9.916, 4.284, 18.474], [4.982, 5.771, 18.236], [9.884, 2.702, 22.169], [3.071, 9.688, 18.273], [0.854, 2.706, 20.778], [3.381, 6.197, 20.58], [1.966, 7.951, 21.061], [0.655, 7.835, 15.099], [7.438, 11.498, 18.964], [0.852, 6.201, 20.776], [5.963, 7.656, 17.947], [7.186, 9.628, 15.269], [3.971, 11.052, 15.146], [8.442, 7.943, 14.935], [7.757, 5.882, 16.954], [2.042, 8.072, 18.997], [9.823, 11.306, 17.992], [6.473, 2.498, 14.523], [10.607, 10.235, 13.827], [0.91, 9.917, 9.027], [3.777, 4.599, 13.36], [4.477, 11.242, 18.259], [1.436, 6.321, 13.764], [7.813, 5.654, 14.655], [7.277, 6.034, 12.54]]}, "run_times": ["melt and quench of 2 cells with the learned potential PET-MAD, 64 runs (159 atoms): 2,558 to 6,768 s each on 4 vCPUs (AMD EPYC, Intel Xeon).", "r²SCAN relaxation, 128 runs (159 atoms): 116 to 1,027 s each on 16 vCPUs (AMD EPYC, Intel Xeon).", "HSE06 single point, 4 runs (159 atoms): 545 to 753 s each on 16 vCPUs (Intel Xeon)."]}